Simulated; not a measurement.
{"what": "The passage of one CO molecule from the gas through graphene with a 16-atom hole (four rings, fused as in pyrene) whose 10 rim atoms are replaced by O.", "series": ["Gases through graphene with a 16-atom hole (four rings, fused as in pyrene) whose 10 rim atoms are replaced by O (the gas changes)", "CO through openings in graphene (the opening changes)"], "method": "Plane-wave PAW DFT in VASP 6.6.1, with Gaussian smearing of 0.05 eV, and a correction of the energy for the cell's dipole. Structures, and every value that names no other method, are from r²SCAN+rVV10 on a shifted 2×2 k-mesh, at its own lattice constant. Structures, paths and vibrations are on quicker settings (450 eV, coarser grids and softer datasets), and the values under energies are single points at 500 eV. At each minimum and top the next lower total moment was tried too. So was the next higher, if the free guest and the empty sheet have that much, if moments were opposed, or if the gap for turning a spin was under 1.2 eV. Where a low-lying state had two or more unpaired electrons on separate atoms, one start with those opposed was tried as well. Each value under energies includes the change that r²SCAN+rVV10 gave on a shifted 4×4 k-mesh. The periodic cell is neutral, with one guest, and the sheet free-standing, with no substrate or field. Spin is collinear, with no spin–orbit coupling. Energies are static, with no zero-point or thermal terms, except where they say so.", "search": "The learned potential PET-MAD-S 1.6 proposed the structures. It relaxed the gas from 36 random places and turns within the sheet, each at a fixed height and within 4.1 Å of the defect's middle, and from ten above it. From 3 of the lowest of those in which the gas and the sheet stayed whole, it pulled the gas out to both sides, which gave 3 whole ways through. r²SCAN+rVV10 followed the lowest from end to end, by our own optimiser: each image was relaxed across the path, with a spring to its proposed place, and the saddles of any highest humps were then converged with no spring. A saddle's order was tested only in the gas's own vibrations. Minima were relaxed in r²SCAN+rVV10 with every atom free and the cell fixed. No way was tried on which the gas comes out in pieces or changes atoms with the sheet, and reactions weren't searched for, so a lower route or minimum may exist.", "lab_check": "This kind missed four of its five marks against measurements, in r²SCAN+rVV10, one of them only for want of two rates. The barriers out of bilayer silica's cage for Ar, Kr and Xe are 1% under, 11% over and 22% over those that we infer from release temperatures on Ru (Zhong et al., Adv. Funct. Mater. 29, 1806583), so their rise from Ar to Xe is 57% too steep. Ten wells on graphene are 19% deeper in all than values scaled from graphite's, and neon's twice as deep. Three wells' heights are within 4%. Of twelve measured limits on rates through perfect sheets, ten are met, and for two we have no rate. We found no measured barrier for a known vacancy, boundary or hole, so those are unchecked.", "known_errors": "The search can miss a lower path or minimum. Eight random cases were searched again, harder and from another seed: seven gave the same within 2 meV, and one a top 16% higher. In cells 1.8 times as large, three cases on graphene and h-BN had tops and wells within 7%. The other functionals are at the main one's lattice constant, so part of their spread is strain. In graphene and h-BN, RPBE gains about 0.8 eV for each Å by which the sheet's bonds lengthen in all, which can be most of a low barrier, and rev-vdW-DF2 a third of that. On the chalcogenides that turns the relaxations' noise into up to 0.01 eV, or all of helium's well. ", "definitions": "Energies count from the free, relaxed gas and the empty sheet, unless they say otherwise. The path runs from above the sheet to below it. A height is that of the gas's centre of mass over the sheet's middle plane, as that lies about the opening. A well is a minimum in which the gas is whole, and none of its atoms lies within 1.2 times their covalent radii's sum of one of the sheet's. A minimum that fails that test counts as bonded, but for a noble gas's. The energy that is simply called the well's is that of the lowest before the path's first hump, or where the faces are alike, of any deeper one after its last, whose mirror image would come first. One within the opening is any between the first and last humps, and can lie outside the sheet. The contacts are the shortest, and the tightest for the atoms' covalent radii, and needn't be whole shells. An element's widening is the mean move, away from the gas and within the sheet's plane, of its atom that is nearest to the gas and any up to 0.3 Å further. A tilt is the angle of the line from its O to its C from the upward normal.", "doubts": ["Some of these results are doubtful; see the notes after them."], "empty_sheet": {"cell": "C102O10", "lattice_constant_A": 2.456, "faces_are_alike": true, "widest_straight_channel_radius_to_the_nuclei_A": 3.94, "buckling_A": 0.0, "cell_moment_muB": 0, "about": "This is the lowest form that was found from starts near the plain cut. One whose atoms have hopped to other sites could be lower.", "largest_move_as_the_opening_relaxed_A": 0.09}, "free_gas": {"bonds_A": ["O–C 1.135"], "moment_muB": 0}, "outcome": "In r²SCAN+rVV10 the path's images show no hump of over 0.02 eV, so no saddle was climbed.", "path": {"about": "In r²SCAN+rVV10 on the quicker settings and the coarser mesh, with the smearing's entropy. Here energies count from the first image, in which the gas is already near the sheet. The images include the saddles that were climbed. The others are only roughly relaxed, on springs, and can lie a few per cent over those. Of two humps that mirror each other only one was climbed.", "images_height_A": [3.39, 2.86, 2.32, 1.77, 1.33, 0.98, 0.57, 0.03, -0.5, -0.99, -1.34, -1.78, -2.31, -2.85, -3.39], "images_eV": [0.0, -0.02, -0.03, -0.04, -0.04, -0.04, -0.04, -0.04, -0.04, -0.04, -0.03, -0.03, -0.03, -0.01, 0.0], "images_tilt_degrees": [81, 80, 78, 72, 76, 73, 75, 74, 73, 79, 88, 92, 89, 84, 83]}, "notes_on_the_results": {"doubts": ["2 of the proposed minima didn't relax in DFT, and could be lower."]}, "run_times": ["r²SCAN+rVV10 relaxations of the perfect sheet's unit in VASP, at eight lattice constants (2 atoms): 292 s on 8 vCPUs (AMD EPYC).", "starting structures, relaxed by the learned potential PET-MAD-S 1.6, 2 runs (112 atoms): 82 to 288 s each on 4 vCPUs (AMD EPYC).", "r²SCAN+rVV10 relaxation in VASP, with any trials of other spin states, 6 runs (112 to 114 atoms): 5,714 to 25,126 s each on 16 vCPUs (AMD EPYC).", "r²SCAN+rVV10 relaxation in VASP, with any trials of other spin states (2 atoms): 258 s on 8 vCPUs (AMD EPYC).", "a search for resting places and paths, by the learned potential PET-MAD-S 1.6 (114 atoms): 822 s on 8 vCPUs (AMD EPYC).", "r²SCAN+rVV10 relaxation of one image across its path, in VASP, 15 runs (114 atoms): 810 to 3,070 s each on 16 vCPUs (AMD EPYC, Intel Xeon).", "the guest's vibrations by finite differences, in r²SCAN+rVV10, in VASP (2 atoms): 657 s on 8 vCPUs (AMD EPYC).", "single points in VASP, with any trials of other spin states, by r²SCAN+rVV10, rev-vdW-DF2, RPBE+D3(0) (2 atoms): 357 s on 8 vCPUs (AMD EPYC).", "single points in VASP, with any trials of other spin states, by r²SCAN+rVV10, HSE06+D3(BJ) (2 atoms): 195 s on 8 vCPUs (AMD EPYC).", "single points in VASP, with any trials of other spin states, by r²SCAN+rVV10, rev-vdW-DF2, RPBE+D3(0) (112 atoms): 15,725 s on 16 vCPUs (AMD EPYC).", "single points in VASP, with any trials of other spin states, by r²SCAN+rVV10, HSE06+D3(BJ) (112 atoms): 8,677 s on 32 vCPUs (AMD EPYC).", "single points in VASP, with any trials of other spin states, by r²SCAN+rVV10 (2 atoms): 113 s on 8 vCPUs (AMD EPYC)."]}